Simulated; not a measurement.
{"material": "amorphous SiO₂/largely crystalline HfO₂ with an oxide layer of 75% Po and 25% Ra", "family": "dipole layers between amorphous silica and largely crystalline hafnia", "design": {"dopant": "Ra", "codopant": "Po", "share": 75}, "added_cations_1e14_per_cm2": {"Po": 5.44, "Ra": 1.81}, "method": "Learned potentials made this structure. NEP89 quenched the two films, and PET-MAD relaxed them, and then, with every mass set to 25 u, melted the middle of the stack at 5000 K, held it at 3200 K for 4.5 ps, cooled it to 1400 K in 9 ps and then to 100 K, and relaxed it. r²SCAN at 500 eV (PAW, Γ point, dipole correction) then relaxed it for up to 12 steps, towards 0.12 eV/Å. Atoms tagged 0 stayed where the potentials put them, and those tagged 2 moved as one body. The undoped stacks' and crystalline oxides' values were calculated beforehand in the DFT code, with the same PAW files. A threshold shift is the vacuum step of a blank, which is the same stack with a layer of HfO₂, less this stack's.", "check_against_measurements": "This method missed its check: for six elements, differences between mean shifts were 0.32 V off, where 0.25 was allowed and predicting no change gives 0.44. That supports a large change's direction, and not its size. The other quantities are unchecked. No measured shift was compared for Po. No measured shift was compared for Ra.", "limits": "There is no silicon channel, gate metal or fixed charge, and the layer was put at the interface by hand. The potentials have no explicit long-range electrostatics. PET-MAD's energies favour large dipoles more than r²SCAN's do, so it probably exaggerates differences between layers. The slab's free faces can set its gap. The melt's height is fixed by an assumed volume for each oxide, which the added thickness mostly repeats.", "note": "This is one small glass. Its step scatters from glass to glass by 0.6 to 1.2 V, depending on the layer, so only the mean of many is a prediction. A state's shares are as the DFT code divides it among the atoms, and another division would give other shares.", "zero_of_the_shifts": "The blank only adds HfO₂ to HfO₂, which should shift nothing, yet its vacuum step lies 0.26 ± 0.05 V from that of the stack with no layer, for an unknown cause. So the zero of these shifts is unsure by about that much, and those from the blank were mostly more negative than the measured ones.", "threshold_shift_of_all_cells_V": {"mean": -1.266, "standard_error": 0.074, "cells": 126, "mean_from_the_stack_with_no_layer": -0.997}, "r2SCAN": {"vacuum_step_hafnia_less_silica_eV": 0.136, "slab_gap_eV": 2.48, "highest_filled_state_shares": {"O": 0.95, "Si": 0.0, "Hf": 0.05, "Ra": 0.0, "Po": 0.0}, "lowest_empty_state_shares": {"O": 0.51, "Si": 0.04, "Hf": 0.0, "Ra": 0.0, "Po": 0.44}, "threshold_shift_V": -0.683, "largest_force_left_eV_per_angstrom": 0.085, "dopants": {"Po": {"effective_coordination_number": 3.34, "oxygen_bond_angstrom": 2.038, "share_of_its_oxygens_on_Si": 0.6, "share_of_its_oxygens_on_Hf": 0.35}, "Ra": {"effective_coordination_number": 6.1, "oxygen_bond_angstrom": 2.8, "share_of_its_oxygens_on_Si": 0.0, "share_of_its_oxygens_on_Hf": 0.92}}, "Si_O_Si_bridges": 40, "oxygens_on_one_Si": 16, "O_O_bonds": 0}, "structure_from_the_learned_potentials": {"cell_angstrom": [10.5, 10.5, 30.0], "elements": "O O Si Si O O O O O Si O O O Si Si Si O O Si O Si O O Si O Si O Si O O O O O O O Si Si O Si O Si Si Si O O O Si Si O Si O O O O Si O O Si O O O O O O Si O O O O O Si O Hf O O O O Hf Hf Hf O O O O O Hf O Hf O Hf O O O O Hf Hf O O Hf O O O Hf Hf Hf O O O O Hf O O Hf O O Hf Hf O O O O O O O O Hf O Hf O O O O Hf O O O Hf Hf O Hf O O Hf O O O O O Ra O Po O O Ra O Po Po O Po Po O Po O O O O", "tags": "0101110001010011111010110011101101100000001000010100000110111011010100112212122211112121211122221212111212221122211211221221111211121221222112121111111111111111111111", "positions_angstrom": [[4.548, 9.423, 6.336], [9.66, 3.622, 9.461], [1.286, 8.733, 8.946], [1.425, 0.972, 9.945], [1.098, 2.558, 15.887], [2.998, 1.128, 10.419], [8.358, 1.677, 8.507], [8.595, 7.397, 7.8], [8.01, 4.345, 7.612], [4.356, 6.836, 10.257], [7.079, 8.586, 5.847], [8.824, 8.562, 10.177], [4.397, 6.359, 8.724], [4.321, 5.8, 7.227], [5.749, 8.228, 12.326], [1.505, 3.994, 15.218], [8.964, 7.305, 12.49], [4.48, 5.573, 11.235], [9.358, 4.677, 10.653], [0.946, 1.65, 8.489], [9.332, 7.332, 9.233], [2.76, 8.645, 8.258], [7.109, 9.152, 12.241], [4.19, 4.119, 11.798], [8.089, 6.135, 5.621], [7.242, 4.876, 6.267], [2.008, 6.401, 12.903], [4.334, 1.815, 9.799], [4.367, 9.124, 12.595], [6.336, 0.711, 5.365], [5.606, 7.735, 10.757], [2.952, 7.585, 10.596], [6.229, 2.314, 7.404], [9.244, 3.68, 20.892], [2.592, 3.944, 11.889], [0.662, 1.818, 6.878], [0.393, 9.435, 6.271], [3.767, 2.085, 8.339], [6.037, 2.273, 5.806], [2.039, 2.406, 6.302], [8.977, 3.139, 8.076], [6.831, 1.205, 8.405], [9.904, 0.897, 12.221], [0.237, 0.528, 5.972], [6.647, 10.227, 7.784], [4.456, 2.57, 5.666], [3.451, 2.866, 6.921], [8.615, 8.726, 11.782], [1.895, 8.942, 5.829], [1.439, 4.936, 12.414], [9.952, 2.892, 6.793], [6.951, 3.549, 5.295], [3.434, 4.455, 7.203], [9.718, 8.455, 5.678], [8.378, 7.651, 6.213], [5.829, 1.14, 9.712], [4.725, 3.101, 10.671], [3.227, 8.516, 6.684], [9.776, 9.769, 12.273], [0.261, 5.05, 11.355], [8.472, 1.366, 11.66], [3.613, 6.975, 6.357], [5.018, 3.882, 13.166], [0.291, 0.063, 16.24], [6.135, 9.835, 6.286], [8.8, 5.996, 9.936], [0.512, 7.299, 9.122], [3.013, 9.352, 17.035], [0.296, 9.447, 7.884], [5.799, 5.492, 6.661], [2.456, 8.192, 16.091], [1.294, 9.832, 10.121], [1.445, 0.2, 23.175], [5.28, 8.954, 22.696], [6.316, 7.401, 20.973], [0.076, 0.203, 24.648], [9.218, 6.993, 20.554], [9.282, 1.949, 24.276], [1.444, 7.2, 23.174], [9.282, 8.948, 24.278], [1.502, 5.651, 19.05], [9.258, 0.198, 20.837], [8.844, 7.051, 17.469], [6.443, 9.113, 18.994], [5.325, 7.203, 24.654], [7.635, 7.37, 19.423], [8.137, 0.199, 24.704], [7.912, 3.636, 19.349], [2.557, 1.95, 22.892], [0.061, 5.311, 20.602], [0.885, 7.777, 16.545], [8.222, 0.114, 17.182], [0.077, 7.202, 24.649], [8.136, 3.7, 24.702], [4.029, 8.948, 24.279], [6.693, 7.2, 23.18], [8.918, 9.0, 19.09], [0.029, 5.455, 22.691], [7.881, 0.288, 19.324], [7.805, 1.95, 22.892], [0.865, 4.209, 13.748], [4.063, 0.434, 20.152], [7.52, 5.397, 16.707], [1.444, 3.7, 23.175], [10.474, 8.916, 20.589], [8.136, 7.199, 24.705], [5.325, 0.202, 24.653], [7.806, 5.451, 22.891], [7.767, 3.55, 17.149], [2.604, 10.14, 18.832], [7.807, 8.949, 22.892], [5.325, 3.702, 24.654], [4.029, 5.449, 24.28], [1.377, 1.562, 19.046], [1.276, 3.668, 21.048], [4.03, 1.948, 24.281], [5.244, 2.05, 20.541], [8.501, 5.69, 14.991], [0.03, 8.954, 22.692], [5.279, 5.454, 22.697], [1.194, 7.206, 21.119], [0.076, 3.701, 24.647], [2.884, 3.7, 24.702], [2.339, 8.602, 14.524], [5.69, 5.227, 15.987], [10.478, 1.894, 20.6], [6.519, 3.614, 20.957], [6.694, 0.199, 23.181], [6.508, 0.309, 21.035], [9.097, 1.957, 19.054], [3.505, 1.311, 17.574], [2.885, 0.199, 24.703], [9.669, 9.132, 17.12], [0.029, 1.954, 22.69], [2.558, 8.95, 22.888], [3.936, 3.296, 19.571], [9.281, 5.45, 24.277], [6.693, 3.7, 23.18], [5.278, 1.955, 22.696], [0.253, 6.093, 17.642], [1.272, 0.061, 21.045], [2.884, 7.199, 24.702], [5.185, 9.202, 20.555], [2.557, 5.45, 22.89], [9.001, 8.605, 15.225], [8.3, 4.204, 11.793], [7.515, 2.301, 14.264], [0.802, 9.198, 18.736], [5.929, 1.616, 16.349], [6.926, 5.594, 18.726], [7.065, 2.668, 12.383], [0.673, 5.055, 16.104], [3.096, 4.09, 15.404], [3.917, 5.905, 20.258], [0.509, 1.477, 11.174], [9.826, 7.031, 14.333], [4.358, 5.824, 14.634], [3.4, 6.859, 16.247], [2.502, 2.937, 18.104], [9.737, 1.623, 15.64], [6.517, 1.91, 18.964], [2.419, 8.487, 12.432], [9.565, 4.869, 18.725], [5.815, 7.127, 13.495], [10.352, 1.386, 13.688], [3.567, 8.508, 19.676]]}, "structure_after_r2SCAN": {"cell_angstrom": [10.5, 10.5, 30.0], "elements": "O O Si Si O O O O O Si O O O Si Si Si O O Si O Si O O Si O Si O Si O O O O O O O Si Si O Si O Si Si Si O O O Si Si O Si O O O O Si O O Si O O O O O O Si O O O O O Si O Hf O O O O Hf Hf Hf O O O O O Hf O Hf O Hf O O O O Hf Hf O O Hf O O O Hf Hf Hf O O O O Hf O O Hf O O Hf Hf O O O O O O O O Hf O Hf O O O O Hf O O O Hf Hf O Hf O O Hf O O O O O Ra O Po O O Ra O Po Po O Po Po O Po O O O O", "tags": "0101110001010011111010110011101101100000001000010100000110111011010100112212122211112121211122221212111212221122211211221221111211121221222112121111111111111111111111", "positions_angstrom": [[4.548, 9.423, 6.336], [9.677, 3.648, 9.451], [1.286, 8.733, 8.946], [1.42, 0.985, 9.945], [1.114, 2.817, 15.866], [2.997, 1.12, 10.413], [8.358, 1.677, 8.507], [8.595, 7.397, 7.8], [8.01, 4.345, 7.612], [4.378, 6.888, 10.245], [7.079, 8.586, 5.847], [8.857, 8.602, 10.155], [4.397, 6.359, 8.724], [4.321, 5.8, 7.227], [5.754, 8.414, 12.226], [1.471, 4.266, 15.23], [8.987, 7.431, 12.53], [4.594, 5.619, 11.2], [9.502, 4.731, 10.655], [0.946, 1.65, 8.489], [9.337, 7.35, 9.236], [2.76, 8.645, 8.258], [7.14, 9.293, 12.149], [4.271, 4.201, 11.841], [8.089, 6.135, 5.621], [7.242, 4.876, 6.267], [2.041, 6.63, 12.938], [4.327, 1.837, 9.811], [4.4, 9.37, 12.441], [6.336, 0.711, 5.365], [5.609, 7.848, 10.681], [2.977, 7.618, 10.62], [6.229, 2.314, 7.404], [9.365, 3.965, 20.928], [2.687, 4.128, 12.095], [0.662, 1.818, 6.878], [0.393, 9.435, 6.271], [3.767, 2.085, 8.339], [6.037, 2.273, 5.806], [2.039, 2.406, 6.302], [8.977, 3.139, 8.076], [6.831, 1.205, 8.405], [9.912, 0.98, 12.234], [0.237, 0.528, 5.972], [6.647, 10.227, 7.784], [4.456, 2.57, 5.666], [3.451, 2.866, 6.921], [8.651, 8.814, 11.761], [1.895, 8.942, 5.829], [1.494, 5.15, 12.451], [9.952, 2.892, 6.793], [6.951, 3.549, 5.295], [3.434, 4.455, 7.203], [9.718, 8.455, 5.678], [8.378, 7.651, 6.213], [5.828, 1.178, 9.709], [4.662, 3.111, 10.715], [3.227, 8.516, 6.684], [9.828, 9.845, 12.242], [0.451, 5.163, 11.236], [8.471, 1.426, 11.679], [3.613, 6.975, 6.357], [5.174, 3.993, 13.153], [0.422, 0.293, 16.262], [6.135, 9.835, 6.286], [8.834, 6.015, 9.958], [0.512, 7.299, 9.122], [3.08, 9.585, 17.019], [0.296, 9.447, 7.884], [5.799, 5.492, 6.661], [2.504, 8.497, 16.011], [1.288, 9.842, 10.111], [1.567, 0.48, 23.227], [5.401, 9.234, 22.748], [6.44, 7.687, 21.012], [0.198, 0.483, 24.7], [9.336, 7.277, 20.593], [9.404, 2.229, 24.328], [1.566, 7.48, 23.226], [9.404, 9.228, 24.33], [1.62, 5.889, 19.063], [9.381, 0.483, 20.887], [8.943, 7.354, 17.477], [6.578, 9.397, 19.04], [5.447, 7.482, 24.706], [7.748, 7.652, 19.477], [8.258, 0.479, 24.756], [8.025, 3.908, 19.404], [2.678, 2.23, 22.944], [0.197, 5.593, 20.657], [0.958, 8.031, 16.464], [8.382, 0.405, 17.21], [0.199, 7.482, 24.701], [8.258, 3.98, 24.754], [4.151, 9.228, 24.331], [6.815, 7.48, 23.232], [9.044, 9.287, 19.142], [0.151, 5.735, 22.743], [8.011, 0.578, 19.389], [7.926, 2.23, 22.944], [0.792, 4.512, 13.766], [4.186, 0.701, 20.171], [7.571, 5.655, 16.787], [1.566, 3.98, 23.227], [10.602, 9.178, 20.643], [8.258, 7.479, 24.757], [5.447, 0.481, 24.705], [7.927, 5.731, 22.943], [7.878, 3.826, 17.181], [2.731, 10.359, 18.864], [7.929, 9.229, 22.944], [5.447, 3.981, 24.706], [4.15, 5.729, 24.332], [1.488, 1.847, 19.072], [1.404, 3.946, 21.083], [4.151, 2.228, 24.333], [5.38, 2.302, 20.598], [8.455, 6.001, 15.009], [0.152, 9.234, 22.744], [5.4, 5.734, 22.749], [1.312, 7.477, 21.154], [0.198, 3.981, 24.699], [3.006, 3.98, 24.754], [2.38, 8.97, 14.442], [5.727, 5.464, 16.051], [10.606, 2.177, 20.648], [6.63, 3.888, 20.99], [6.816, 0.479, 23.233], [6.636, 0.584, 21.079], [9.228, 2.245, 19.1], [3.631, 1.57, 17.586], [3.006, 0.479, 24.755], [9.762, 9.389, 17.172], [0.151, 2.234, 22.742], [2.68, 9.23, 22.94], [4.05, 3.527, 19.625], [9.403, 5.729, 24.329], [6.815, 3.98, 23.232], [5.4, 2.235, 22.748], [0.361, 6.388, 17.71], [1.403, 0.311, 21.057], [3.005, 7.479, 24.754], [5.309, 9.474, 20.599], [2.678, 5.73, 22.942], [9.034, 8.912, 15.232], [8.588, 4.257, 11.906], [7.623, 2.525, 14.264], [0.931, 9.378, 18.755], [6.038, 1.83, 16.399], [7.013, 5.884, 18.766], [7.191, 2.854, 12.408], [0.672, 5.323, 16.146], [3.067, 4.397, 15.323], [4.031, 6.118, 20.409], [0.527, 1.523, 11.165], [9.806, 7.295, 14.409], [4.433, 5.979, 14.649], [3.468, 7.172, 16.032], [2.669, 3.175, 18.182], [9.83, 1.797, 15.66], [6.64, 2.178, 19.009], [2.475, 8.684, 12.398], [9.647, 5.202, 18.77], [5.727, 7.359, 13.427], [10.356, 1.486, 13.69], [3.714, 8.771, 19.682]]}, "run_times": ["melt and quench of 2 cells with the learned potential PET-MAD, 64 runs (166 atoms): 2,063 to 6,003 s each on 4 vCPUs (AMD EPYC, Intel Xeon).", "r²SCAN relaxation, 128 runs (166 atoms): 557 to 3,109 s each on 16 vCPUs (AMD EPYC, Intel Xeon).", "HSE06 single point, 4 runs (166 atoms): 847 to 1,569 s each on 16 vCPUs (AMD EPYC, Intel Xeon)."]}